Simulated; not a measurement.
{"formula": "Ca3Cu4Zn4", "space_group": "I-43m", "property": "optical response and colour of a metal", "method": {"name": "r²SCAN", "program": "dft", "known_error": "In our tests on 21 metals, its reflectance near 633 nm missed the measured one by 4 percentage points in the median, but by 19 to 28 in copper, TiN and AuAl₂, and in an earlier test by 38 in VN."}, "notes": ["The spectrum is that of independent particles, without local fields or spin–orbit coupling. The free electrons' damping isn't calculated, but taken as 0.1 eV. The transitions between bands are smeared by 0.1 eV, and their lifetimes, which would smooth peaks and dips, are left out.", "A reflectance is a flat surface's at normal incidence, and the colour is that of its mirror reflection in daylight. They and ε are means over polarisations. The film is free-standing and has that mean ε, and the sunlight is AM1.5G. The sphere is far smaller than the wavelength, and a value for a range is a mean over photon energy. The dip is the lowest clear local minimum from 390 to 750 nm, and its place is only rough.", "r²SCAN puts the filled d bands of Cu too high, so any transitions from them begin too low, in a true metal by some tenths of an eV.", "The lowest plasmon is taken as the first energy at which ε₁ rises through zero with an ε₂ under 2, or under 5 if that zero is sharp. The strongest peak of energy loss can lie far higher. Over 8 eV ε₁ often grazes zero, so the plasmon can be many eV wide, and another zero could have counted. Its energy hasn't been tested against measurement."], "structure": {"cell": {"a": 7.468}, "sites": [["Ca", "6b", 0, 0.5, 0.5], ["Cu", "8c", 0.12, 0.12, 0.12], ["Zn", "8c", 0.3015, 0.3015, 0.3015]], "relaxed_in": "r²SCAN", "starting_structure": "a calculated one from the Alexandria database"}, "values": {"unscreened_plasma_energy_of_free_electrons_eV": 3.63, "lowest_plasmon_eV": 10.92, "interband_onset_eV": null, "reflectance_percent": {"450 nm": 56, "550 nm": 61, "633 nm": 74, "650 nm": 75}, "permittivity_at_633_nm": {"ε1": -11, "ε2": 8.2}, "dip_in_reflectance": {"wavelength_nm": 510, "reflectance_percent": 52}, "interband_ε2": {"0.5 eV": 148, "0.75 eV": 89, "1 eV": 49, "1.25 eV": 27, "1.5 eV": 15, "2 eV": 7.7, "3 eV": 6.6, "5 eV": 4.2}, "plasmonic_quality_−ε1/ε2_at_633_nm": 1.4, "colour_CIELAB": {"L*": 83, "a*": 9, "b*": 7, "C*": 11}, "sunlight_absorbed_by_an_opaque_piece_percent": 28, "daylight_through_a_10_nm_film_percent": 44, "absorption_of_a_small_sphere_in_water_um2_per_um3": {"400 to 700 nm": 29, "700 to 1350 nm": 3.2}, "mean_interband_ε2_from_800_to_2500_nm": 58}, "ground_state": {"method": "r²SCAN", "program": "dft", "energy_above_hull_meV_per_atom": 26, "magnetic_order": "none"}, "notes_on_the_results": {"notes": ["The mean ε₁ first rises through zero at 0.32 eV, but with an ε₂ of 175 that is too damped to count as a plasmon. The lowest zero that is sharp, or has little loss, is the plasmon at 10.92 eV.", "Up to 8 eV, the mean ε₂ of the transitions between bands has a local peak of 9.1 at 2.6 eV. It is already over 1 at 0.3 eV, the lowest energy that is looked at, so no onset is given. A clear window, in which it stays under 1 just above the plasmon, is looked for only where the plasmon lies under 5 eV.", "Between 0.5 and 5 eV, a small sphere of it in water absorbs with its most prominent peak at 3.84 eV, where its cross-section for each volume is 84 μm² per μm³ and ε is −2.3 + 4.6i. The sphere's plasmon needs ε₁ near −3.5 and a small ε₂."]}, "run_times": {"this_property": ["r²SCAN single point with independent-particle optics (11 atoms, 7×7×7 k-mesh, 154 bands, k·p interpolation between the k-points): 65 s on 4 vCPUs (AMD EPYC)."]}}